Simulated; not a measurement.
{"formula": "ErPdBi", "space_group": "F-43m", "property": "relaxed structure and ground state", "method": {"name": "r²SCAN", "program": "VASP 6.6.1", "in_general": "The crystal is relaxed with density functional theory in VASP, a plane-wave PAW code, using r²SCAN, a meta-GGA functional, with spin. DFT starts from a learned potential's guess (PET-MAD or PET-OMat) where that lies near the starting structure, and from the starting structure too where the guess goes far. A few collinear magnetic orders are tried wherever a moment survives, and the relaxation keeps the starting symmetry unless such an order lowers it. All this is at 0 K, for perfectly ordered crystals, without zero-point energy, spin–orbit coupling, a Hubbard U or long-range dispersion forces. VASP gives the energies, forces and stresses, and our own optimiser moves the atoms and the cell, with the stress corrected for the finite cutoff.", "caveats": ["Holding 4f in the core leaves false steps in formation energy. Beyond La's own error against measurement, our sesquioxides in plain r²SCAN are bound too weakly by 0.4 eV for each Pr, 0.2 for Nd and 0.1 for Sm, Gd or Lu, and too strongly by 0.1 for Tb to Er and 0.25 for Tm.", "The steps are smaller in halides and alloys. The energy above competing phases mostly cancels these steps. A frozen 4f shell overstates the lanthanides' contraction. In our r²SCAN tests against measured cells, insulators' volumes were typically 2% too large with Pr or Nd and 1 to 2% too small with Dy to Tm, against 0.5% too large with Y, La or Lu.", "Our PAW files hold the 4f electrons of Er in the core, as those of a trivalent ion, so its 4f moments and levels are left out unless a method treats that shell by name."]}, "notes": ["Er is calculated as trivalent, with its 4f electrons held in the core, so their moment and levels are left out.", "Holding 4f in the core leaves false steps in formation energy. Beyond La's own error against measurement, our sesquioxides in plain r²SCAN are bound too weakly by 0.4 eV for each Pr, 0.2 for Nd and 0.1 for Sm, Gd or Lu, and too strongly by 0.1 for Tb to Er and 0.25 for Tm. The steps are smaller in halides and alloys. The energy above competing phases mostly cancels these steps. A frozen 4f shell overstates the lanthanides' contraction. In our r²SCAN tests against measured cells, insulators' volumes were typically 2% too large with Pr or Nd and 1 to 2% too small with Dy to Tm, against 0.5% too large with Y, La or Lu."], "values": {"volume_Å3_per_atom": 24.36, "density_g_per_cm3": 10.97, "band_gap_eV": 0.0, "magnetic_order_without_4f_moments": "none"}, "structure": {"cell": {"a": 6.637}, "sites": [["Er", "4a", 0, 0, 0], ["Pd", "4c", 0.25, 0.25, 0.25], ["Bi", "4b", 0.5, 0.5, 0.5]], "relaxed_in": "r²SCAN", "starting_structure": "a calculated one from the Materials Project", "before_relaxation": {"space_group": "F-43m", "cell": {"a": 6.642}, "sites": [["Er", "4a", 0, 0, 0], ["Pd", "4c", 0.25, 0.25, 0.25], ["Bi", "4b", 0.5, 0.5, 0.5]]}}, "notes_on_the_results": {"notes": ["Relaxed ErPdBi: space group F-43m, 3 atoms in the primitive cell, 24.36 Å³ per atom, 10.97 g/cm³", "Neighbours: Er has 4 Pd at 2.87 Å and 6 Bi at 3.32 Å. Pd has 4 Bi at 2.87 Å and 4 Er at 2.87 Å. Bi has 4 Pd at 2.87 Å and 6 Er at 3.32 Å.", "Formation energy: −1.042 eV per atom, from hcp Er (space group P6_3/mmc; taken without spin, though weak 5d moments would lower it by about 20 meV per atom), fcc Pd (space group Fm-3m, ferromagnetic in r²SCAN, unlike the real metal; the moments lower it by about 10 meV per atom) and rhombohedral Bi (space group R-3m).", "Magnetism: no moments. No lower state came from starting with parallel spins. Er's 4f moment is left out, since its 4f electrons are held in the core.", "Band gap (r²SCAN): none, or under 0.05 eV, as the valence and conduction bands touch or nearly do. The density of states at the Fermi level, averaged over about 0.1 eV, is under 0.02 per eV per atom."]}, "run_times": {"this_calculation": ["The learned potential PET-OMat, first guess at the structure, which DFT may not use (3 atoms): 15 s on 4 vCPUs (AMD EPYC).", "VASP, r²SCAN single point, 3 runs (3 atoms, light settings): from 30 s (7×7×7 k-mesh) to 60 s (7×7×7 k-mesh, spin-polarised) on 4 vCPUs (AMD EPYC), summing to 2.1 min.", "The learned potential PET-OMat, finite-difference Hessian to precondition DFT's relaxation, 2 runs (3 atoms): 8 to 10 s each on 4 vCPUs (AMD EPYC).", "VASP, r²SCAN relaxation, 2 runs (3 atoms, 2 steps): 72 s (7×7×7 k-mesh) and 2.5 min (12×12×12 k-mesh) on 4 vCPUs (AMD EPYC).", "VASP, r²SCAN single point with band energies (3 atoms, 9×9×9 k-mesh, bands at 248 k-points): 3.6 min on 4 vCPUs (AMD EPYC).", "Together these used 40 vCPU-minutes."]}}